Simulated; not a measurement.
{"formula": "SiO2", "space_group": "Cc", "property": "electric field gradients and quadrupole couplings", "method": {"name": "r²SCAN", "program": "dft", "known_error": "In our tests on 74 crystals, 83 quadrupole couplings of various elements lay typically 10% from the measured ones, and within 25% four times in five, though small ones can be far off."}, "notes": ["The gradients are for atoms at rest. Vzz is the tensor's principal value of largest size. A coupling is the size of eQVzz/h, for the isotope's tabulated quadrupole moment Q (Stone, IAEA, INDC(NDS)-0833, 2021). A site's number counts its element's sites in the structure's order.", "The remaining notes are on the crystal's structure and ground state.", "The gap in r²SCAN is typically 20 to 30% too narrow, by our tests."], "caution": "The crystal's structure or ground state is in some doubt; see the notes after the results.", "structure": {"cell": {"a": 5.057, "b": 8.607, "c": 8.279, "beta": 91.99}, "sites": [["Si", "4a", 0, 0.1255, 0], ["Si", "4a", 0.0026, 0.2103, 0.6257], ["O", "4a", 0.2988, 0.1554, 0.0672], ["O", "4a", 0.3003, 0.2716, 0.6038], ["O", "4a", 0.4401, 0.4424, 0.0177], ["O", "4a", 0.4638, 0.3282, 0.3129]], "relaxed_in": "r²SCAN", "starting_structure": "a calculated one from the Materials Project"}, "values": {"sites": {"Si1": {"Vzz_1e21_V_per_m2": -0.35, "asymmetry": 0.76}, "Si2": {"Vzz_1e21_V_per_m2": 0.31, "asymmetry": 0.58}, "O1": {"Vzz_1e21_V_per_m2": 8.95, "asymmetry": 0.18, "Vzz_axis": "at 18° to its shortest bond (to Si)", "isotope": "17O", "quadrupole_coupling_size_MHz": 5.54, "highest_NQR_line_MHz": 1.65}, "O2": {"Vzz_1e21_V_per_m2": 9.33, "asymmetry": 0.15, "Vzz_axis": "at 16° to its shortest bond (to Si)", "isotope": "17O", "quadrupole_coupling_size_MHz": 5.78, "highest_NQR_line_MHz": 1.73}, "O3": {"Vzz_1e21_V_per_m2": 9.09, "asymmetry": 0.17, "Vzz_axis": "at 17° to its shortest bond (to Si)", "isotope": "17O", "quadrupole_coupling_size_MHz": 5.63, "highest_NQR_line_MHz": 1.68}, "O4": {"Vzz_1e21_V_per_m2": 9.89, "asymmetry": 0.05, "Vzz_axis": "towards a neighbouring Si", "isotope": "17O", "quadrupole_coupling_size_MHz": 6.12, "highest_NQR_line_MHz": 1.84}}}, "ground_state": {"method": "r²SCAN", "program": "dft", "energy_above_hull_meV_per_atom": 8, "magnetic_order": "none"}, "notes_on_the_results": {"notes": ["By Löwdin's projections, O2's p orbital along the axis of Vzz holds 1.59 electrons, and the two across it 1.82 each on average; O3's p orbital along the axis of Vzz holds 1.59 electrons, and the two across it 1.82 each on average; O4's p orbital along the axis of Vzz holds 1.60 electrons, and the two across it 1.83 each on average. These counts move charge from anions to cations, so they compare only between sites with like neighbours, and to about 0.03 electron. They can explain a change of tens of percent in a gradient, but no smaller one.", "The remaining notes are on the crystal's structure and ground state.", "The crystal lies 8 meV per atom above another structure of this formula, a measured one (COD 9005017) in space group P3_221."]}, "run_times": {"this_property": ["r²SCAN single point with electric field gradients (12 atoms, 240 k-points): 14 s on 4 vCPUs (AMD EPYC).", "r²SCAN single point (12 atoms, 240 k-points): 18 s on 4 vCPUs (AMD EPYC).", "Together these used 2.1 vCPU-minutes."]}}